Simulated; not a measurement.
{"formula": "PbHgI2", "space_group": "R3m", "property": "effective masses", "method": {"name": "r²SCAN+rVV10 without spin–orbit coupling or phonons, as the bare bands' conductivity masses, averaged over each edge's carriers at 300 K", "program": "The DFT code and BoltzTraP2 26.3.1", "known_error": "Without spin–orbit coupling, masses in compounds of Tl, Pb, Bi, Po or At can be far off, and in our tests on two lead chalcogenides were about four times the measured ones or more."}, "notes": ["A carrier's mass is the harmonic mean over directions.", "The distance to the next band is the least at one k-point, among the states within 0.1 eV of the edge.", "Spin–orbit coupling on its heavy atoms can change the masses markedly.", "The remaining notes are on the crystal's structure and ground state.", "Without spin–orbit coupling, the gap in r²SCAN+rVV10 of a halide of Tl or Pb is typically about 10% too narrow.", "With spin–orbit coupling a gap in r²SCAN+rVV10 is usually too narrow, so it needn't be nearer the real one than the gap without."], "caution": "The crystal's structure or ground state is in some doubt; see the notes after the results.", "structure": {"cell": {"a": 4.488, "c": 28.693}, "sites": [["Pb", "3a", 0, 0, 0], ["Hg", "3a", 0, 0, 0.1669], ["I", "3a", 0, 0, 0.4004], ["I", "3a", 0, 0, 0.5995]], "relaxed_in": "r²SCAN+rVV10", "starting_structure": "a calculated one from the Alexandria database"}, "values": {"electron_mass_mₑ": 0.33, "electron_masses_by_direction_mₑ": {"in the ab plane": 0.27, "along c": 0.6}, "electron_density_of_states_mass_mₑ": 0.33, "effective_density_of_conduction_states_at_300_K_per_cm3": 4.8e+18, "conduction_bottom_at": "Γ", "distance_to_the_next_conduction_band_eV": 0.87, "hole_mass_mₑ": 0.53, "hole_masses_by_direction_mₑ": {"in the ab plane": 0.61, "along c": 0.41}, "hole_density_of_states_mass_mₑ": 0.51, "effective_density_of_valence_states_at_300_K_per_cm3": 9.1e+18, "valence_top_at": "Γ", "distance_to_the_next_valence_band_eV": 1.24}, "ground_state": {"method": "r²SCAN+rVV10", "program": "dft", "energy_above_hull_meV_per_atom": 99, "magnetic_order": "none"}, "notes_on_the_results": {"notes": ["The remaining notes are on the crystal's structure and ground state.", "The crystal's strongest bonds, judged by their lengths, formed layers before its relaxation, and now form a three-dimensional network."]}, "run_times": {"this_property": ["r²SCAN+rVV10 single point with band energies, 4 runs (4 atoms, 50 k-points): from 13 s (bands at 34 k-points) to 25 s (bands at 134 k-points) on 4 vCPUs (Intel Xeon), summing to 75 s.", "r²SCAN+rVV10 single point with band energies, 2 runs (4 atoms, 50 k-points, bands at 320 k-points): 9 to 10 s each on 16 vCPUs (Intel Xeon).", "BoltzTraP2, band interpolation and Boltzmann transport (4 atoms, 2 bands, 380 irreducible k-points): 15 s on 4 vCPUs (AMD EPYC).", "Together these used 11 vCPU-minutes."]}}